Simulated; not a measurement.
{"formula": "NiPd4Pt2", "space_group": "Cmmm", "property": "Bader charges", "method": {"name": "r²SCAN, with Bader's analysis of the density", "program": "our DFT code", "known_error": "In our tests on over 100 crystals, our DFT code's and VASP's mean charges of an element differed by 0.01 e in the median, and by about 0.3 e at most, in perchlorates, where our DFT code's match a calculation with all the electrons."}, "notes": ["Sites are numbered by element in the order of the structure's list, and are given only where an element's atoms differ by 0.05 e or more.", "A Bader charge is not an oxidation state: in a salt it's usually smaller, and in an alloy it also counts how the atoms share the space.", "Our own script averages the atoms' charges, and gives any maximum of the density on a bond between two like atoms of a non-metal or metalloid to those atoms.", "Electrons between the atoms, as in an electride, count as an atom's unless the density has a maximum there.", "The values leave out spin–orbit coupling.", "The remaining notes are on the crystal's structure and ground state.", "r²SCAN can give a metal moments that are too large, or that the real one lacks, and can choose the wrong order."], "caution": "The crystal's structure or ground state is in some doubt; see the notes after the results.", "values": {"mean_charges_e": {"Ni": 0.35, "Pd": -0.06, "Pt": -0.05}, "charges_of_unlike_sites_e": {"Pd1": 0.03, "Pd2": -0.15}, "mean_basin_volumes_Å3": {"Ni": 10.5, "Pd": 14.8, "Pt": 16.5}}, "structure": {"cell": {"a": 2.726, "b": 27.605, "c": 2.725}, "sites": [["Ni", "2a", 0, 0, 0], ["Pd", "4i", 0, 0.1354, 0], ["Pd", "4j", 0, 0.4382, 0.5], ["Pt", "4j", 0, 0.2911, 0.5]], "relaxed_in": "r²SCAN", "starting_structure": "a calculated one from the Alexandria database"}, "ground_state": {"method": "r²SCAN", "program": "our DFT code", "energy_above_hull_meV_per_atom": 75, "magnetic_order": "ferromagnetic", "kind_of_order_is_decided_in_this_method": false}, "notes_on_the_results": {"notes": ["The remaining notes are on the crystal's structure and ground state.", "The magnetic order is undecided, since the lowest states are too close to rank with confidence."]}, "run_times": {"this_property": ["Our DFT code, r²SCAN single point with Bader charges (7 atoms, 864 k-points, spin-polarised): 52 s on 16 vCPUs (AMD EPYC)."]}}